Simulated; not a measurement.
{"formula": "LiAlAs2O7", "space_group": "C2", "property": "spontaneous polarisation and its reversal", "method": {"name": "r²SCAN, by the Berry phase along a path from a relaxed non-polar structure, at 0 K", "program": "The DFT code, with our own scripts for that structure, the path, the branch and the barrier", "known_error": "No measurement tests this route's polarisation, but those of 22 ferroelectric phases were typically 28% from the measured ones in our tests."}, "notes": ["The polarisation by this route is the change from the reference, a non-polar structure halfway to the reversed crystal, on the one branch that the Berry phase follows over 7 points of a path from there to the crystal, which are interpolated and not relaxed. It is the charge that this route carries, and one that moves other atoms, or turns whole molecules, can give another size or the opposite sign.", "The reference was relaxed with its symmetry held, and is given with its own axes, origin and order of sites.", "The shifts of the crystal's sites run from the reference to the crystal, and are measured from the mean of the O atoms.", "The ideal field comes from the path's steepest slope of the energy against the polarisation, with the whole crystal turning over at once. Real crystals switch at far lower fields, by moving the walls between domains, if they don't break down first.", "Of five far references that were found, DFT was given only the two that a learned potential, PET-OMat, chose after relaxing each itself. No value here is the potential's.", "References were sought only in the crystal's primitive cell. An antipolar order that needs a larger cell wasn't tried, and could lie far lower, even below the crystal.", "The remaining notes are on the crystal's structure and ground state.", "The gap in r²SCAN is typically 20 to 30% too narrow, by our tests."], "caution": "Some of these results are doubtful; see the notes after them.", "values": {"spontaneous_polarisation_μC_per_cm2": null, "switching_barrier_upper_bound_meV_per_atom": 640, "polar_well_depth_upper_bound_meV_per_atom": null, "ideal_switching_field_upper_bound_MV_per_cm": 349, "polarisation_by_this_route_μC_per_cm2": 145, "its_components_along_the_axes_μC_per_cm2": {"b": 145}, "quanta_between_branches_μC_per_cm2": {"b": 108}, "shifts_along_the_polarisation_Å": {"Li": 1.16, "Al": 0.16, "As": 0.9, "O1": -0.35, "O2": 0.42, "O3": -0.27, "O4": 0.03}, "reference_band_gap_eV": 1.24, "reference_energy_above_the_crystal_meV_per_atom": 500, "reference_structure": {"space_group": "C2/m", "cell": {"a": 7.164, "b": 6.143, "c": 4.945, "beta": 98.53}, "sites": [["Li", "2a", 0, 0, 0], ["Al", "2b", 0, 0.5, 0], ["As", "4f", 0.25, 0.25, 0.5], ["O", "2c", 0, 0, 0.5], ["O", "4i", 0.3444, 0, 0.3548], ["O", "8j", 0.1404, 0.2902, 0.1768]]}}, "structure": {"cell": {"a": 6.595, "b": 8.008, "c": 4.642, "beta": 104.28}, "sites": [["Li", "2a", 0, 0, 0], ["Al", "2a", 0, 0.3749, 0], ["As", "4c", 0.2142, 0.7175, 0.406], ["O", "2b", 0, 0.8115, 0.5], ["O", "4c", 0.1056, 0.1972, 0.2706], ["O", "4c", 0.1487, 0.5302, 0.2641], ["O", "4c", 0.2459, 0.3583, 0.8418]], "relaxed_in": "r²SCAN", "starting_structure": "a calculated one from the Materials Project"}, "ground_state": {"method": "r²SCAN", "program": "dft", "energy_above_hull_meV_per_atom": 0, "magnetic_order": "none"}, "notes_on_the_results": {"notes": ["The polarisation is given as this route's and not as the crystal's, since the route breaks covalent bonds of O, and so doesn't show that a field could reverse the crystal.", "The path has a hump, 48% of the way from the crystal to the reference. It may be far smaller or absent on a better path, and another route could be easier. Without the hump, the barrier would be the reference's own height.", "The path has a gap at every point that was calculated.", "The reference lies so high that it says little of how firmly the crystal is polar, and no depth is given for the polar well.", "The search went on to far references, which take a large shear, or a shift of over 1.2 Å for some atom or 0.56 Å as a root mean square. Their paths' values are printed only for comparison, since a real crystal may well not switch by so long a route.", "A far one, in space group C222, lies 401 meV per atom above the crystal. Its unrelaxed path's barrier is 401 meV per atom, and it carries 17.1 μC/cm².", "A far one, in space group C2/m, lies 214 meV per atom above the crystal. Its unrelaxed path's barrier is 643 meV per atom, and it carries 125 μC/cm²."]}, "run_times": {"this_property": ["r²SCAN relaxation, 6 runs (11 atoms): from 8 s (75 k-points, 2 steps) to 16 s (80 k-points, 11 steps) on 4 vCPUs (AMD EPYC), summing to 80 s.", "r²SCAN relaxation, 3 runs (11 atoms, 2 steps): from 7 s (320 k-points) to 8 s (288 k-points) on 16 vCPUs (AMD EPYC), summing to 23 s.", "r²SCAN single point with band energies, 5 runs (11 atoms): from 7 s (96 k-points, bands at 5 k-points) to 20 s (96 k-points, bands at 102 k-points) on 4 vCPUs (AMD EPYC), summing to 60 s.", "r²SCAN single point with band energies (11 atoms, 75 k-points, bands at 145 k-points): 6 s on 16 vCPUs (AMD EPYC).", "r²SCAN single point with Berry-phase polarisation, 27 runs (11 atoms): from 10 s (150 k-points) to 25 s (7×7×7 k-mesh) on 4 vCPUs (AMD EPYC), summing to 8.2 min.", "The learned potential PET-OMat, screening of polarisation-switching paths (11 atoms, 5 paths): 19 s on 4 vCPUs (Intel Xeon).", "Together these used 51 vCPU-minutes."]}}